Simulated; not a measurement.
{"formula": "SrGaAlS4", "space_group": "P4/nbm", "property": "point defect", "of": {"defect": "Ga on Sr's site"}, "method": {"name": "r²SCAN supercell at one k-point, searched from several starting structures in PBEsol, corrected for its size, and set against HSE06's band edges", "program": "VASP 6.6.1, with our DFT code for the band edges and the permittivity, and pydefect 0.10.1 for the correction"}, "notes": ["Charges from +1 to −1 were calculated, in a supercell of 56 atoms whose images lie 11.9 Å apart. There, at one mean-value k-point, away from Γ, VASP relaxed 13 defect structures with PBEsol, and then, with r²SCAN, the best at each charge that the defect held. A relaxation stops, often at its first step in the second functional, once it is predicted to gain under 4 meV more in the first or 8 meV in the second, and that gain is counted. One that runs out of steps may have up to 50 meV left. The size correction (after Kumagai and Oba) uses a static permittivity of 7.9 to 9.5 by axis.", "The remaining notes are on the crystal's structure and ground state.", "The gap in r²SCAN is typically 20 to 30% too narrow, by our tests."], "caution": "Some of these results are doubtful; see the notes after them.", "values": {"host_band_gap_eV": 3.74, "stable_charges": [1, -1], "further_charges_may_be_stable": true, "transition_levels": [{"charges": "+1/-1", "above_valence_band_eV": 1.4, "below_conduction_band_eV": 2.34}], "formation_energy_with_fermi_level_at_valence_band_top_eV": {"+1": 0.55, "0": 2.0, "-1": 3.35}, "formation_energy_with_fermi_level_in_mid_gap_eV": 1.47, "growth_for_these_energies": {"favours_the_defect": "most", "chemical_potentials_from_elements_at_0_K_eV": {"Ga": -0.6, "Sr": -4.63}, "in_equilibrium_with": ["the phases into which the crystal would decompose, in its place", "solid SrGa₂S₄ from the Materials Project", "solid GaS from the Materials Project", "solid Ga₂S₃ from the Materials Project"]}, "opposite_growth": {"chemical_potentials_from_elements_at_0_K_eV": {"Ga": -2.36, "Sr": -4.93}, "in_equilibrium_with": ["the phases into which the crystal would decompose, in its place", "elemental S", "solid SrGa₂S₄ from the Materials Project", "solid SrS from the Materials Project"], "adds_to_formation_energy_eV": 1.46}, "capture_of_a_carrier": {"charge_before": 1, "captures": "electron", "zero_phonon_line_eV": 2.29, "relaxation_energy_eV": 0.91, "mean_phonon_energy_meV": 31, "huang_rhys_factor": 29.1, "classical_barrier_to_nonradiative_capture_eV": 0.53, "emission_peak_if_radiative_eV": 1.38, "emission_width_at_300_K_eV": 0.54}}, "structure": {"origin_choice": 2, "cell": {"a": 7.487, "c": 5.948}, "sites": [["Sr", "2a", 0.25, 0.25, 0], ["Ga", "2d", 0.75, 0.25, 0.5], ["Al", "2c", 0.75, 0.25, 0], ["S", "8m", 0.0873, 0.9127, 0.2445]], "relaxed_in": "r²SCAN", "starting_structure": "a calculated one, made by putting other elements into a structure from the Materials Project or the Crystallography Open Database and relaxing it with the learned potential PET-OMat"}, "ground_state": {"method": "r²SCAN", "program": "our DFT code", "energy_above_hull_meV_per_atom": 21, "magnetic_order": "none"}, "notes_on_the_results": {"notes": ["Aligned by the mean electrostatic potential, HSE06's valence-band top lies 0.42 eV below r²SCAN's, and its conduction-band bottom 0.22 eV above r²SCAN's, whose gap is 3.11 eV with the supercell's settings. Unless it is said below, a deep level stays put while those edges move, so its depth changes by that edge's shift.", "The level (+1/−1) takes more than one electron at once, but there the charge 0 lies 0.05 eV higher, so near that a negative U isn't shown.", "At a charge of +1, it has 4 S at 2.45 Å and 4 Al at 3.90 Å, where Sr had 8 S at 3.16 Å and 4 Al at 3.74 Å (of which 4 S are now 4.11 Å away), and lies 1.4 Å off the site. At a charge of −1, it has 8 S at 3.17 to 3.20 Å and 4 Al at 3.70 Å, where Sr had 8 S at 3.16 Å and 4 Al at 3.74 Å.", "These energies put the crystal 21 meV per atom above its competing phases of other formulas, which is within the functional's error, so it is taken as level with them, which narrows the chemical potentials' range or fixes them.", "At a charge of +1 the defect can capture an electron from the conduction-band bottom, which frees 2.29 eV. The atoms then move, by 5.6 amu^½ Å in mass-weighted distance, and give 0.91 eV to phonons, so the emission peaks at 1.38 eV. Of that relaxation, 0.16 eV is the correction for the cell's size, mostly for the ions' polarisation beyond it. The motion and its forces are only those within the cell. By the forces that set off that motion, the phonons' mean energy is 31 meV, and so the Huang–Rhys factor is 29. That makes the band 0.40 eV wide at half its height in the cold, and 0.54 eV at 300 K. The two states' parabolas cross 0.53 eV up, which is the classical barrier to capture without light. Any error in HSE06's gap passes into these energies. This capture is at the level (+1/0), 1.45 eV above the valence-band top and 2.29 eV below the conduction-band bottom. That isn't among the levels above, since the state at a charge of 0 misses being stable by 0.05 eV where it comes nearest. In that state, with one unpaired electron and 45% of the atoms' spin on one Ga, it has 4 S at 2.71 Å and 4 Al at 3.78 Å, where Sr had 8 S at 3.16 Å and 4 Al at 3.74 Å (of which 4 S are now 3.71 Å away), and lies 0.9 Å off the site. Stiff modes rule the phonons' mean energy, so the Huang–Rhys factor is a lower bound. In our tests in GaN, this method's emission peaks were 0.15 to 0.9 eV too low.", "With the Fermi level less than 0.40 eV below the conduction-band bottom its energy is below zero, so it would form until it had pushed the Fermi level back.", "Only the nearest neighbours are listed, so longer bonds may be left out. HSE06 often makes so wide a gap too narrow, by a few tenths of an eV or, in the widest, by over 2 eV, so levels may lie further from one edge or both than is given, and one just inside the true gap may be missed. The edges' error also passes into the formation energies of charged states, and of those with a shallow or localised carrier."], "on_the_method": {"known_error": "This sort of defect wasn't checked systematically, but donors' levels deeper than 0.1 eV were 0.4 eV from measured ones on average, and anion vacancies' 0.6 eV; formation energies were 0.5 eV off for Schottky and Frenkel pairs, nearly all in halides, and a like calculation of neutral oxygen vacancies was 0.8 eV off."}}, "run_times": {"this_property": ["Our DFT code, r²SCAN single point (14 atoms, 36 k-points): 10 s on 4 vCPUs (AMD EPYC).", "Our DFT code, HSE06 single point with band energies (14 atoms, 16 k-points, bands at 2 k-points): 41 s on 16 vCPUs (AMD EPYC).", "Our DFT code, r²SCAN single point with band energies (14 atoms, 54 k-points, bands at 4 k-points): 9 s on 4 vCPUs (AMD EPYC).", "Our DFT code, r²SCAN DFPT Γ-point phonons, permittivity and Born charges with their ground state (14 atoms, 36 k-points, further k-points of its own for the field's response): 23 s on 16 vCPUs (AMD EPYC).", "pydefect, finite-size charge corrections, 12 runs: 2 s each on 4 vCPUs (Intel Xeon), summing to 24 s.", "Its runs, timed or not, include those on the perfect crystal, and any on an element, but not those behind its hull of competing phases."]}}